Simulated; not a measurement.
{"guest": "H", "face": "Mo₃Si(110)", "about": "H on the face and between the atoms under it. That bears on whether it gathers at the face of a growing film of Mo3Si, or is buried in it. The face was cut from the crystal with a = 4.89 Å, with Si outermost.", "coverage": "7 H atoms in the cell, or 10.3 on each nm². One goes under the face while the others stay on their sites.", "method": "Plane-wave PAW DFT in VASP 6.6.1, with its usual datasets at 450 eV. rev-vdW-DF2 made the structures, from the proposals of the learned potential PET-MAD. RPBE, BEEF-vdW and r²SCAN+rVV10 are single points on those, with all lengths scaled to each one's own lattice. The face is an ideal one, in a small cell with no other defect, and energies are electronic unless they say otherwise. The slab is Mo36Si16, 10.1 Å thick with its lowest 16 atoms held, in a cell of 0.68 nm² by 23.9 Å. Its k-mesh is 3×3 for structures and 4×4 shifted for energies, which are extrapolated from a Gaussian smearing of 0.2 eV, and have a dipole correction. The slab's runs have no spin, and each state was tested for a magnet from one start in rev-vdW-DF2. Against rev-vdW-DF2's, lengths are +0.8% in RPBE, +0.4% in BEEF-vdW, -0.2% in r²SCAN+rVV10. A depth is measured from the surface that a ball of radius 4 Å traces as it rolls over the film's nuclei. An atom is on the face where that is negative, shallow down to 2.15 Å, and deep from there to 4.3 Å.", "search": "PET-MAD relaxed 64 layers on the lone atom's sites, and DFT 3 of them. The layer is the lowest whose atoms all stay apart and on the face. It was then lowered by 1 move of a single atom to a better site on the face. The atom that goes under is PET-MAD's most weakly bound, among those whose removal moves no other by over 0.9 Å, if there are any. PET-MAD relaxed 480 starts of that atom, on the face and under it, and found 131 minima that leave the other atoms on their sites. DFT relaxed the lowest few of each zone, and also started in up to three shallow holes where PET-MAD has no minimum. A zone's state is the lowest that ended there. Any structure in which whole planes of the film had slid was set aside, even if lower, since these values are for the unfaulted film. PET-MAD then tried 96 bands between near minima, and 48 pushes of the atom. A top is the highest saddle that DFT converged on the lowest route that was found between two states, and was followed down on both sides. A route may begin at any site on the face whose depth is less than −0.8 Å, since moves along the face are taken to be easier. A lower state or route may exist, and a hop this near the face needn't have the bulk's barrier.", "known_errors": ["Our check against measurements, mostly quoted ones, had only lone atoms in pure metals, with no halogen and only two on a lattice site. It added the interstitials' zero-point energies. For the deepest H's energy against the enthalpy of solution in the bulk, in 14 cases (H), rev-vdW-DF2 was off by a mean 0.11 eV (24% of their mean size), and by 21% in the changes between them, which met our mark. The first figure is 42% in RPBE, 52% in BEEF-vdW and 23% in r²SCAN+rVV10. For the face's state against the deepest, beside the enthalpy of segregation, in 15 cases (C, S, Si and H), rev-vdW-DF2 was off by a mean 0.29 eV (23% of their mean size), and by 56% in the changes between them, which missed our mark. The first figure is 25% in RPBE, 25% in BEEF-vdW and 30% in r²SCAN+rVV10. Those on a lattice site were off by 0.70 eV (50%) and 0.75 eV (79%), against measurements that we had marked beforehand as weak.", "For the barriers against measured ones, most of which are of diffusion in the bulk and were set beside the inner hop's, in 15 cases (C, H, N and O), rev-vdW-DF2 was off by a mean 0.24 eV (18% of their mean size), and by 34% in the changes between them, which missed our mark. The first figure is 17% in RPBE, 19% in BEEF-vdW and 19% in r²SCAN+rVV10.", "In random samples, the differences between a case's states and tops moved by a mean 0.01 eV (1% of their mean size) and at most 0.10 eV, in 174 cases, with two more k-points each way in rev-vdW-DF2. Lone atoms' formation energies then moved by a mean 0.01 eV (1% of their mean size) and at most 0.14 eV, in 171 cases. The Bader charges' grid wasn't tested.", "Our DFT code, a second code with its own datasets, differed on the energies between states and tops by a mean 0.02 eV (1% of their mean size) and at most 0.14 eV, in 122 cases, and in r²SCAN+rVV10 by a mean 0.02 eV (1% of their mean size) and at most 0.15 eV, in 122 cases. It didn't repeat the formation energies.", "On lattice sites, a larger slab moved those differences in rev-vdW-DF2 by a mean 0.11 eV (13% of their mean size) and at most 0.53 eV, in 18 cases, and the formation energies by a mean 0.09 eV (5% of their mean size) and at most 0.59 eV, in 20 cases.", "Between the atoms, a larger slab moved those differences in rev-vdW-DF2 by a mean 0.08 eV (4% of their mean size) and at most 0.37 eV, in 9 cases, and the formation energies by a mean 0.05 eV (4% of their mean size) and at most 0.20 eV, in 9 cases.", "With three times the starts, on the same potential, 1 of 119 states and 1 of 15 tops were new or over 0.05 eV lower."], "states": {"on the face": {"mean_formation_energy_eV": {"from": "½ H2, in the gas", "rev-vdW-DF2": -0.15, "RPBE": -0.02, "BEEF-vdW": 0.0, "r²SCAN+rVV10": -0.18, "range": "0.18 eV, of values near zero", "signs": "too near zero to tell"}, "in_rev-vdW-DF2": {"depth_Å": -1.43, "height_over_the_clean_face's_outermost_atoms_Å": 0.97, "nearest_neighbours_Å": {"Si": [1.68], "Mo": [1.89]}, "nearest_other_guest_Å": 2.22, "bader_charge_e": -0.48, "largest_move_of_a_film_atom_Å": 0.21, "strain_energy_of_the_film_without_its_guests_on_the_structures_mesh_eV": 0.71, "wavenumbers_cm-1": "473 981 1361", "it_and_its_neighbours_Å": "H 0.00 0.00 0.97; Si 0.84 1.07 -0.02; Mo -0.94 -0.73 -0.50; H -3.96 -1.56 1.28; H -1.02 3.66 0.98; H -2.19 1.85 0.99; H -1.28 -1.81 0.99; H 2.78 -0.38 -0.13; H 1.67 3.42 1.28"}}, "shallow": {"energy_over_that_on_the_face_eV": {"rev-vdW-DF2": 0.62, "RPBE": 0.66, "BEEF-vdW": 0.68, "r²SCAN+rVV10": 0.69, "range": "0.07 eV, 11% of their mean size", "signs": "agree"}, "in_rev-vdW-DF2": {"depth_Å": 0.68, "height_over_the_clean_face's_outermost_atoms_Å": -1.21, "nearest_neighbours_Å": {"Mo": [1.87, 1.88, 1.88, 1.9]}, "nearest_other_guest_Å": 2.65, "bader_charge_e": -0.42, "largest_move_of_a_film_atom_Å": 0.28, "strain_energy_of_the_film_without_its_guests_on_the_structures_mesh_eV": 0.9, "wavenumbers_cm-1": "1115 1180 1367", "it_and_its_neighbours_Å": "H 0.00 0.00 -1.21; Mo 0.07 1.47 -2.37; Mo -0.09 -1.47 -2.37; Mo 1.65 0.38 -0.39; Mo -1.70 -0.35 -0.43; H 1.43 3.52 1.28; H -1.25 0.74 1.01; H -2.54 -1.08 1.04; H -1.53 -4.71 1.01; H 2.51 -3.29 -0.13; H 1.55 0.43 1.33"}}, "deep": {"energy_over_that_on_the_face_eV": {"rev-vdW-DF2": 1.07, "RPBE": 1.09, "BEEF-vdW": 1.12, "r²SCAN+rVV10": 1.16, "range": "0.09 eV, 8% of their mean size", "signs": "agree"}, "in_rev-vdW-DF2": {"depth_Å": 3.7, "height_over_the_clean_face's_outermost_atoms_Å": -4.08, "nearest_neighbours_Å": {"Mo": [1.8, 1.81, 1.82, 1.82]}, "nearest_other_guest_Å": 5.06, "bader_charge_e": -0.45, "largest_move_of_a_film_atom_Å": 0.22, "strain_energy_of_the_film_without_its_guests_on_the_structures_mesh_eV": 0.82, "wavenumbers_cm-1": "1207 1302 1807", "it_and_its_neighbours_Å": "H 0.00 0.00 -4.08; Mo 1.46 -1.04 -4.04; Mo -0.06 0.06 -2.27; Mo -0.01 1.55 -5.03; Mo -1.47 -0.51 -5.03; H -4.22 -2.97 1.30; H -1.25 2.22 1.04; H -2.51 0.41 1.05; H -1.52 -3.27 1.01; H 2.53 -1.79 -0.09; H 1.42 1.93 1.28"}}}, "barriers": {"rates": "By transition-state theory for one atom, at kT/h over the highest in free energy of the top and the two states, with no tunnelling or count of equivalent paths. Only that atom vibrates, harmonically and as in rev-vdW-DF2, with modes under 50 cm⁻¹ raised to that. At a top it has the two modes across its own motion.", "°C": [200, 300, 400], "from the face to the shallow state": {"route": "PET-MAD's route has 1 saddle. DFT tried the tops of 3 routes.", "inward": {"barrier_eV": {"rev-vdW-DF2": 1.01, "RPBE": 1.05, "BEEF-vdW": 1.06, "r²SCAN+rVV10": 1.11, "range": "0.10 eV, 9% of their mean size"}, "rev-vdW-DF2_zero_point_change_to_the_top_eV": -0.01, "rev-vdW-DF2_prefactor_at_300_°C_per_s": "8.4e+12", "log10_rate_constant_per_s": {"rev-vdW-DF2": [2.2, 4.1, 5.4], "RPBE": [1.7, 3.7, 5.1], "BEEF-vdW": [1.7, 3.7, 5.1], "r²SCAN+rVV10": [1.2, 3.2, 4.7], "range": [1.0, 0.9, 0.7]}}, "outward": {"barrier_eV": {"rev-vdW-DF2": 0.39, "RPBE": 0.39, "BEEF-vdW": 0.38, "r²SCAN+rVV10": 0.42, "range": "0.04 eV, 10% of their mean size"}, "rev-vdW-DF2_zero_point_change_to_the_top_eV": -0.06, "rev-vdW-DF2_prefactor_at_300_°C_per_s": "1.2e+13", "log10_rate_constant_per_s": {"rev-vdW-DF2": [9.4, 10.1, 10.6], "RPBE": [9.5, 10.1, 10.6], "BEEF-vdW": [9.6, 10.3, 10.7], "r²SCAN+rVV10": [9.2, 9.9, 10.4], "range": [0.4, 0.4, 0.3]}}, "top_in_rev-vdW-DF2": {"depth_Å": -0.35, "height_over_the_clean_face's_outermost_atoms_Å": -0.21, "nearest_neighbours_Å": {"Mo": [1.78, 1.81], "Si": [1.8], "H": [1.94]}, "nearest_other_guest_Å": 1.94, "bader_charge_e": -0.44, "largest_move_of_a_film_atom_Å": 0.3, "strain_energy_of_the_film_without_its_guests_on_the_structures_mesh_eV": 0.92, "wavenumbers_cm-1": "871 1839", "it_and_its_neighbours_Å": "H 0.00 0.00 -0.21; Mo 1.77 -0.06 -0.44; Si -0.67 1.66 0.03; Mo -1.63 -0.75 -0.46; H -1.46 0.48 0.98; H 1.52 3.08 1.28; H -2.52 -1.47 1.02; H 4.22 2.87 0.99; H -0.25 4.30 -0.16; H 1.68 -0.07 1.29"}, "minima_on_its_two_sides_in_rev-vdW-DF2": {"outer": {"is": "on the face", "depth_Å": -1.4, "eV_against_the_top_on_the_structures_mesh": -0.91}, "inner": {"is": "shallow", "depth_Å": 0.67, "eV_against_the_top_on_the_structures_mesh": -0.4}}}, "from the shallow state to the deep state": {"route": "PET-MAD's route has 3 saddles, of which DFT tried the highest 3. DFT tried the tops of 2 routes.", "inward": {"barrier_eV": {"rev-vdW-DF2": 0.79, "RPBE": 0.77, "BEEF-vdW": 0.77, "r²SCAN+rVV10": 0.82, "range": "0.05 eV, 6% of their mean size"}, "rev-vdW-DF2_zero_point_change_to_the_top_eV": -0.02, "rev-vdW-DF2_prefactor_at_300_°C_per_s": "1.1e+13", "log10_rate_constant_per_s": {"rev-vdW-DF2": [4.8, 6.3, 7.3], "RPBE": [5.0, 6.4, 7.5], "BEEF-vdW": [4.9, 6.4, 7.4], "r²SCAN+rVV10": [4.4, 6.0, 7.1], "range": [0.6, 0.4, 0.4]}}, "outward": {"barrier_eV": {"rev-vdW-DF2": 0.33, "RPBE": 0.34, "BEEF-vdW": 0.34, "r²SCAN+rVV10": 0.35, "range": "0.02 eV, 6% of their mean size"}, "rev-vdW-DF2_zero_point_change_to_the_top_eV": -0.06, "rev-vdW-DF2_prefactor_at_300_°C_per_s": "1.1e+13", "log10_rate_constant_per_s": {"rev-vdW-DF2": [10.1, 10.6, 11.1], "RPBE": [10.0, 10.6, 11.0], "BEEF-vdW": [10.0, 10.6, 11.0], "r²SCAN+rVV10": [9.9, 10.5, 10.9], "range": [0.2, 0.1, 0.2]}}, "top_in_rev-vdW-DF2": {"depth_Å": 2.22, "height_over_the_clean_face's_outermost_atoms_Å": -2.75, "nearest_neighbours_Å": {"Si": [1.68], "Mo": [1.74, 1.75]}, "nearest_other_guest_Å": 4.13, "bader_charge_e": -0.59, "largest_move_of_a_film_atom_Å": 0.22, "strain_energy_of_the_film_without_its_guests_on_the_structures_mesh_eV": 0.98, "wavenumbers_cm-1": "1471 1890", "it_and_its_neighbours_Å": "H 0.00 0.00 -2.75; Si 1.58 0.11 -3.32; Mo -0.65 1.56 -2.34; Mo -0.84 -1.48 -2.34; H 0.72 3.59 1.29; H -1.97 0.76 1.02; H -3.21 -1.03 1.02; H 3.40 3.28 1.02; H 1.82 -3.21 -0.12; H 0.76 0.51 1.27"}, "minima_on_its_two_sides_in_rev-vdW-DF2": {"outer": {"is": "shallow", "depth_Å": 0.68, "eV_against_the_top_on_the_structures_mesh": -0.78}, "inner": {"is": "deep", "depth_Å": 2.71, "eV_against_the_top_on_the_structures_mesh": -0.18}}}}, "doubts": ["Some of these results are doubtful; see the notes after them."], "notes_on_the_results": {"doubts": ["The top before the shallow state isn't on PET-MAD's lowest route, which gave none in DFT, so it may be too high. DFT found no saddle between the proposed route's minima."]}, "run_times": ["rev-vdW-DF2 single points on a crystal at several volumes in VASP (8 atoms): 710 s on 16 vCPUs (AMD EPYC).", "RPBE single points on a crystal at several volumes in VASP (8 atoms): 120 s on 16 vCPUs (AMD EPYC).", "BEEF-vdW single points on a crystal at several volumes in VASP (8 atoms): 517 s on 16 vCPUs (Intel Xeon).", "r²SCAN+rVV10 single points on a crystal at several volumes in VASP (8 atoms): 455 s on 16 vCPUs (AMD EPYC).", "a search with the learned potential PET-MAD, 11 runs (52 to 59 atoms): 15 to 2,389 s each on 16 vCPUs (AMD EPYC, Intel Xeon).", "rev-vdW-DF2 relaxation of a slab in VASP, with the learned potential PET-MAD choosing the steps, 24 runs (52 to 59 atoms): 641 to 4,932 s each on 16 vCPUs (AMD EPYC, Intel Xeon).", "rev-vdW-DF2 single point on a slab in VASP, with Bader's charges by critic2, 11 runs (52 to 59 atoms): 494 to 951 s each on 16 vCPUs (AMD EPYC, Intel Xeon).", "RPBE, BEEF-vdW and r²SCAN+rVV10 single points on a slab in VASP, 6 runs (52 to 59 atoms): 2,373 to 5,101 s each on 16 vCPUs (AMD EPYC).", "rev-vdW-DF2 test for spin in VASP (52 atoms): 1,137 s on 16 vCPUs (AMD EPYC).", "rev-vdW-DF2 test for spin, force constants of a guest, and single point without it in VASP, 7 runs (59 atoms): 2,458 to 3,548 s each on 16 vCPUs (AMD EPYC, Intel Xeon).", "rev-vdW-DF2 search for a saddle in VASP, with the learned potential PET-MAD choosing the steps, 7 runs (59 atoms): 1,269 to 1,850 s each on 16 vCPUs (AMD EPYC, Intel Xeon).", "rev-vdW-DF2 band between two minima in VASP, with the learned potential PET-MAD choosing the steps, 2 runs (59 atoms): 1,649 to 4,267 s each on 32 vCPUs (AMD EPYC).", "rev-vdW-DF2 relaxations from a saddle's two sides in VASP, with the learned potential PET-MAD choosing the steps, 2 runs (59 atoms): 2,011 to 2,539 s each on 16 vCPUs (AMD EPYC, Intel Xeon).", "rev-vdW-DF2 relaxation of a molecule, and its single points in four functionals, in VASP (2 atoms): 132 s on 16 vCPUs (AMD EPYC)."]}